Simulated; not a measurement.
{"step": "BO* → B* + O*", "face": "tetragonal MoSi₂(112)", "about": "Part of a survey of atoms and small clusters of C, B, Si and P, some with N or O, which a precursor or co-reactant might leave in the thermal atomic layer deposition of MoSi2 on itself. The slab was cut from the crystal at rev-vdW-DF2's lattice (a = 3.215, c = 7.867 Å), and is 8.3 Å thick, with its lowest 57% of atoms held and Si outermost. In rev-vdW-DF2 it had the lowest surface energy of 19 endings of 9 low-index faces that aren't polar, each in its smallest cell, at chemical potentials midway between those of the film's equilibria with its two neighbouring solids. In rev-vdW-DF2's tests of this slab with Cl, CO and an adatom, a finer k-mesh than the energies' moved an energy of adsorption by up to 0.02 eV (1.8%), a wider cell (where the site was the same) by 0.03 eV (2.3%), and more held layers by 0.09 eV (7.4%), where the percentages are of those energies' mean size. Its outer atoms shift off their symmetric places, in patterns that lie within 0.02 eV a cell of one another. The film is taken to be this form of the crystal, though it may grow in another, or be amorphous.", "method": "Plane-wave PAW DFT in our DFT code. rev-vdW-DF2 made the structures and vibrations, from starts that learned potentials proposed, and r²SCAN+rVV10, optB88-vdW and RPBE are single points on those structures. optB88-vdW is close kin to rev-vdW-DF2, so their agreement shows little, and RPBE has no dispersion, so it binds large fragments too weakly. A star marks what is adsorbed. Each fragment is alone in its cell on a clean face, where a film that grows is crowded and rough. Energies are electronic, with no zero-point energy unless they say so. The slab is Mo24Si60, with its lowest 48 atoms held, in a cell of 1.24 nm² by 22.5 Å, with a dipole correction. Its k-mesh is 2×2 shifted for structures and 3×3 for energies, which are extrapolated from a Gaussian smearing of 0.2 eV. Each energy had a search for lower electronic states. rev-vdW-DF2's also tested for a magnet, and the other methods have spin only where it found one. Wavenumbers are with the slab held still, so by the reduced mass the stretch of a bond to one of its atoms is too low, by up to about half where that atom is much the lighter. Reactants and products are each at their lowest found, and apart, from runs that aren't among those timed here. Atoms count as bonded within 1.22 times the sum of their covalent radii plus 0.1 Å, and hollows of different stacking aren't told apart.", "search": "The learned potential PET-MAD began 18 scans and 40 guesses with the bonds half made, and refined the lowest, which it also tried at 24 other places. Another learned potential climbed from 32 copies of the lowest tops. DFT tried 3 of the lowest paths, and a lower one may exist. Moves between sites and conformers are taken to be faster than the step. One calculator jumped between all these structures, which is the likely cause of any warning on its trajectory's energy.", "known_errors": ["Against 15 barriers of small molecules on Ru, Rh, Ir and NiAl, derived from measurements (three are those of functionals that match molecular beams, one of them RPBE), the mean absolute error was 0.41 eV (46% of the mean size) in rev-vdW-DF2, 0.50 (55%) in r²SCAN+rVV10, 0.35 (39%) in optB88-vdW and 0.16 (18%) in RPBE. On average rev-vdW-DF2 put the 7 from the gas 0.56 eV (77%) too low, the 5 splittings on the surface 0.29 eV (31%) too low and the 3 recombinations 0.28 eV (22%) too high. In rev-vdW-DF2, 29 differences between them of over 0.2 eV (0.87 on average) were 58% off, and 86% had the right sign. So rev-vdW-DF2 missed our pass mark (0.2 eV and 25%, with differences under 50% off and 85% right in sign). RPBE met it. Trends between faces are barely tested. No measured case had a halogen, a precursor or a large ligand, or was on Mo or a silicide.", "No measured case had B, Si, P, a bare cluster or a C–C scission, and the error in an energy of formation grows with each atom.", "A random 162 steps were searched again on PET-MAD alone, about three times as hard and from another seed. In rev-vdW-DF2 its top was over 0.1 eV lower (about 14% of a typical barrier) in 24, and that much higher in 11. Only 10 of the lower ones were converged saddles that lead to the products, and those were at most 0.5 eV lower.", "As a test of the program alone, VASP made r²SCAN+rVV10 single points on the same structures for 1099 steps of smaller fragments without spin. Its barriers differed from our DFT code's by a mean 0.004 eV (0.6% of their mean size), and by at most 0.03."], "outcome": "The top is a saddle that was converged on DFT's forces, with a negative curvature along its mode. DFT relaxations from its two sides gave the structures before and after it. Those could stop at 0.05 eV/Å, so either may be a shelf and no true minimum.", "reaction_energy_eV": {"rev-vdW-DF2": 0.17, "r²SCAN+rVV10": 0.23, "optB88-vdW": 0.12, "RPBE": 0.36, "range": "0.24 eV, 109% of their mean size (0.11 eV without RPBE)", "signs": "agree"}, "in_rev-vdW-DF2": {"apart": {"BO*": "B to 1 Mo and 2 Si; O to 1 Si", "B*": "B to 3 Mo and 4 Si", "O*": "O to 1 Mo and 2 Si"}, "along_the_path": {"before": {"eV_against_the_top_on_the_structures_mesh": -1.16, "parting_B1–O2_Å": 1.36, "bonded": "B to 1 Mo and 3 Si; O to 1 Si"}, "top": {"eV_against_the_top_on_the_structures_mesh": 0.0, "parting_B1–O2_Å": 2.13, "bonded": "B to 1 Mo and 3 Si; O to 2 Si"}, "after": {"eV_against_the_top_on_the_structures_mesh": -1.04, "parting_B1–O2_Å": 3.06, "bonded": "B to 1 Mo and 4 Si; O to 1 Mo and 2 Si"}}, "at_the_top": {"bonds_to_the_slab_Å": {"B1–Si(s)": [2.02, 2.06, 2.06], "B1–Mo(s)": [2.46], "O2–Si(s)": [1.75, 1.78]}, "bader_charge_e": -2.66, "bader_charges_e": {"B1": -1.13, "O2": -1.53}, "work_function_eV": {"clean": 4.58, "with_it": 4.63}, "d_band_centre_of_the_bonded_atoms_when_clean_eV": -0.28, "largest_move_of_a_slab_atom_Å": 0.27, "wavenumbers_cm-1": "291i 276 427 454 508 519"}}, "doubts": ["Some of these results are doubtful; see the notes after them."], "notes_on_the_results": {"doubts": ["B* moves an atom of the slab by 1.0 Å, so it doesn't simply lie on the face as that was cut.", "B* has an atom of B sunk below the slab's outer ones, and lies 0.69 eV in rev-vdW-DF2 under its lowest pose without that. Sites under a face weren't sought, so another face's or fragment's may have been missed."]}, "run_times": ["a search for a fragment's poses with the learned potential PET-MAD (86 atoms): 212 s on 16 vCPUs (Intel Xeon).", "a search for a step's saddles with the learned potential PET-MAD (86 atoms): 936 s on 16 vCPUs (AMD EPYC).", "rev-vdW-DF2 search for a saddle and its ends in our DFT code, with the learned potential PET-MAD choosing the steps, 2 runs (86 atoms): 1,007 to 1,143 s each on 16 vCPUs (AMD EPYC, Intel Xeon).", "rev-vdW-DF2 relaxation of a slab in our DFT code (84 atoms): 23 s on 16 vCPUs (AMD EPYC).", "rev-vdW-DF2 single point on a slab in our DFT code, with a search for lower electronic states, 3 runs (84 to 86 atoms): 14 to 202 s each on 16 vCPUs (AMD EPYC).", "r²SCAN+rVV10 single point on a slab in our DFT code, with a search for lower electronic states, 2 runs (84 to 86 atoms): 67 to 188 s each on 16 vCPUs (AMD EPYC, Intel Xeon).", "optB88-vdW single point on a slab in our DFT code, with a search for lower electronic states, 2 runs (84 to 86 atoms): 36 to 38 s each on 16 vCPUs (AMD EPYC).", "RPBE single point on a slab in our DFT code, with a search for lower electronic states, 2 runs (84 to 86 atoms): 15 to 46 s each on 16 vCPUs (AMD EPYC, Intel Xeon).", "searches for saddles and their ends with a learned potential, and not DFT (86 atoms): 18 s on one shared H100.", "rev-vdW-DF2 force constants of an adsorbate by finite differences in our DFT code (86 atoms): 142 s on 16 vCPUs (AMD EPYC)."]}